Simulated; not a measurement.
{"formula": "Ca3Ag2Br8", "space_group": "C2/m", "property": "Bader charges", "method": {"name": "r²SCAN+rVV10, with Bader's analysis of the density", "program": "our DFT code", "known_error": "In our tests on over 100 crystals, our DFT code's and VASP's mean charges of an element differed by 0.01 e in the median, and by about 0.3 e at most, in perchlorates, where our DFT code's match a calculation with all the electrons."}, "notes": ["Sites are numbered by element in the order of the structure's list, and are given only where an element's atoms differ by 0.05 e or more.", "A Bader charge is not an oxidation state: in a salt it's usually smaller, and in an alloy it also counts how the atoms share the space.", "Our own script averages the atoms' charges, and gives any maximum of the density on a bond between two like atoms of a non-metal or metalloid to those atoms.", "The remaining notes are on the crystal's structure and ground state.", "r²SCAN+rVV10 puts Cu's and Ag's filled d levels too high, so such a compound's gap is typically 1 to 2 eV too narrow, and can close."], "caution": "The crystal's structure or ground state is in some doubt; see the notes after the results.", "structure": {"cell": {"a": 13.45, "b": 8.57, "c": 7.399, "beta": 111.79}, "sites": [["Ag", "4i", 0.3815, 0, 0.9195], ["Ca", "2a", 0, 0, 0], ["Ca", "4h", 0, 0.2519, 0.5], ["Br", "4i", 0.1262, 0, 0.751], ["Br", "4i", 0.371, 0, 0.2683], ["Br", "8j", 0.1267, 0.2337, 0.2625]], "relaxed_in": "r²SCAN+rVV10", "starting_structure": "a calculated one from the Alexandria database"}, "values": {"mean_charges_e": {"Ag": 0.48, "Ca": 1.56, "Br": -0.71}, "charges_of_unlike_sites_e": {"Br1": -0.77, "Br2": -0.68, "Br3": -0.68}, "mean_basin_volumes_Å3": {"Ag": 22.5, "Ca": 13.8, "Br": 38.3}}, "ground_state": {"method": "r²SCAN+rVV10", "program": "our DFT code", "energy_above_hull_meV_per_atom": 22, "magnetic_order": "none"}, "notes_on_the_results": {"notes": ["The remaining notes are on the crystal's structure and ground state.", "The crystal's strongest bonds, judged by their lengths, formed layers before its relaxation, and now form a three-dimensional network."]}, "run_times": {"this_property": ["Our DFT code, r²SCAN+rVV10 single point with Bader charges (13 atoms, 105 k-points): 20 s on 16 vCPUs (Intel Xeon)."]}}